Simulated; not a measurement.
{"material": "amorphous Zn₆₉W₁₇Ga₁₄ oxide", "nominal_atomic_percent": {"Ga": 5.81, "O": 58.51, "W": 7.05, "Zn": 28.63}, "how_its_cells_were_made": "The learned potential PET-MAD-S 1.6 cooled 6 melts of about 101 atoms (starting temperature 2200 to 2500 K) at 47 to 56 K/ps, with its pressure corrected to DFT's, to 45% of their starting temperature, and then to 300 K in a few ps. VASP, in r²SCAN+rVV10 without spin, then relaxed each glass's atoms and volume at 0 K. Springs kept the hot anions from pairing. So fast a quench leaves more disorder than a real glass has, and the composition may really crystallise or unmix.", "cell": "Number 6 of 6. One cell's values scatter about the glass's.", "atoms_in_the_cell": {"Ga": 6, "O": 59, "W": 7, "Zn": 29}, "structure": {"method": "A learned potential's quench, last relaxed in r²SCAN+rVV10 by our DFT code.", "cubic_cell_side_angstrom": 10.773, "positions_angstrom": {"Ga": [[3.86, 6.69, 6.04], [6.13, 10.7, 4.66], [5.88, 0.64, 8.08], [0.51, 3.15, 2.59], [8.63, 0.27, 0.96], [2.26, 4.76, 7.28]], "O": [[5.42, 6.73, 10.19], [8.4, 7.31, 3.55], [8.48, 9.42, 8.26], [7.47, 7.1, 7.48], [0.62, 4.45, 6.63], [4.39, 8.34, 6.92], [4.27, 4.45, 0.14], [2.83, 6.43, 7.71], [5.88, 2.07, 9.46], [2.37, 2.08, 5.11], [10.02, 7.9, 6.55], [7.79, 4.73, 0.34], [7.92, 4.38, 3.18], [6.27, 9.21, 3.68], [4.87, 4.96, 2.68], [3.19, 7.03, 4.36], [7.04, 1.47, 4.26], [2.99, 8.23, 9.82], [9.18, 0.81, 10.06], [4.23, 0.17, 4.73], [9.37, 3.29, 9.25], [5.48, 9.85, 9.08], [4.15, 1.96, 2.74], [5.76, 6.59, 5.48], [1.31, 1.47, 2.62], [10.33, 6.88, 1.32], [7.5, 1.51, 7.53], [8.25, 7.78, 10.1], [10.28, 2.88, 4.15], [6.88, 10.53, 0.72], [6.04, 7.19, 1.88], [5.71, 3.54, 5.39], [2.68, 10.44, 8.65], [6.48, 4.64, 8.41], [1.46, 10.01, 0.44], [0.32, 8.54, 3.69], [9.41, 5.93, 8.77], [0.13, 8.11, 9.13], [3.2, 6.7, 1.33], [1.96, 4.24, 2.46], [6.53, 2.67, 1.55], [10.66, 5.72, 3.89], [2.36, 10.15, 3.19], [3.33, 4.79, 5.69], [9.42, 10.69, 5.13], [1.81, 9.43, 6.1], [8.31, 4.28, 6.17], [1.27, 5.14, 9.97], [10.06, 3.84, 1.34], [10.66, 10.74, 7.95], [3.3, 3.45, 8.09], [6.54, 10.17, 6.39], [8.91, 1.74, 2.02], [3.68, 1.0, 10.6], [10.1, 2.23, 7.08], [4.34, 1.15, 7.2], [9.72, 9.71, 1.54], [4.22, 9.53, 1.08], [1.1, 1.99, 9.46]], "W": [[2.96, 1.07, 3.7], [8.13, 3.55, 1.64], [4.78, 6.02, 1.12], [10.08, 7.18, 3.07], [3.09, 9.97, 10.54], [10.32, 1.52, 8.79], [9.12, 7.69, 8.08]], "Zn": [[3.0, 5.19, 3.76], [1.7, 6.87, 9.32], [2.34, 8.64, 4.34], [4.61, 7.9, 8.81], [0.63, 2.7, 5.76], [4.12, 2.92, 6.26], [0.64, 10.39, 2.17], [10.0, 8.41, 0.1], [5.52, 1.34, 0.44], [2.32, 4.64, 0.65], [5.95, 9.18, 1.81], [6.39, 7.22, 3.79], [6.3, 8.29, 6.45], [1.22, 9.33, 8.03], [7.23, 6.06, 9.65], [6.58, 5.16, 6.5], [10.76, 9.5, 5.52], [9.36, 4.55, 4.66], [10.2, 4.81, 10.32], [7.5, 3.0, 8.92], [8.48, 10.73, 6.78], [3.01, 1.65, 8.8], [4.88, 3.86, 9.19], [3.58, 10.16, 6.73], [7.3, 2.56, 5.91], [7.12, 9.3, 9.85], [9.7, 4.36, 7.55], [5.62, 3.27, 3.45], [9.01, 1.29, 3.94]]}}, "density": {"method": "The volume that VASP's r²SCAN+rVV10 gave after the learned potential's quench.", "known_error": "It was 4% from the measured density (root mean square) in 45 oxide glasses and dense films.", "g_per_cm3": 6.04}, "thermal_conductivity": {"method": "Calculated by the harmonic theory of Allen and Feldman, in r²SCAN+rVV10 without spin, by our plane-wave PAW DFT code. That relaxed the cell's atoms again at its volume, to 0.003 eV/Å, and found its force constants by perturbation theory, at 500 eV and Γ. They were interpolated to 4×4×4 wavevectors, with the long-ranged forces of the Born charges. A mode's diffusivity sums its couplings to the others by the heat flux, and we gave that sum's delta function a Gaussian's standard deviation of 0.96 meV, which is four spacings of the lower half of the modes. The modes have Bose–Einstein statistics, and the structure is frozen at every temperature. Anharmonicity, the long free paths of sound waves, any electrons' heat and a film's interfaces are left out.", "known_error": "It usually reads low, and it failed its check on films. For about 55 bulk oxide glasses at room temperature, it gave a median 0.8 of the measured value, and 0.65 to 1.1 for eight in ten. About a quarter of those were measured as diffusivities, which we multiplied by our own heat capacities. For 19 oxide and nitride films the median was 0.8 too, but that range was 0.5 to 1.6, and it predicted the changes between one laboratory's films no better than assuming none. In–Zn and In–Ga–Zn oxides read 0.45 to 0.75, and no oxide of Hf or Zr could be checked. Other temperatures are nearly unchecked, and the cold values can be much lower still, as Si₃N₄'s was at 100 K.", "at_300_k_w_per_m_k": 0.667, "along_x_y_and_z_at_300_k_w_per_m_k": [0.671, 0.685, 0.646], "by_temperature_w_per_m_k": {"100 K": 0.403, "150 K": 0.511, "200 K": 0.583, "250 K": 0.633, "300 K": 0.667, "400 K": 0.71, "500 K": 0.734, "600 K": 0.749}}, "dielectric_response": {"method": "Perturbation theory in r²SCAN+rVV10 by our DFT code, on a shifted 2×2×2 mesh, with the ions' part from the harmonic modes at Γ. One soft mode can dominate that part in a cell.", "known_error": "These weren't themselves checked against measurements. In 356 oxide cells both constants were a median 2% above those of a method in VASP, whose static constant erred by about 25% against measured oxides. That one was 1.6 to 1.8 times too high for five of nine films with much La or Zr, and only 0.4 to 0.6 of the four highest measured constants, those of Nb₂O₅, SrTa₂O₆, LaLuO₃ and a bismuth borate.", "electronic_dielectric_constant": 4.0, "static_dielectric_constant": 12.7, "mean_born_charges_e": {"Ga": 2.95, "O": -2.0, "W": 5.22, "Zn": 2.21}}, "run_times": ["r²SCAN+rVV10 relaxation, perturbation theory with a field and Allen–Feldman sums in our DFT code (101 atoms): 590 s on 16 vCPUs (AMD EPYC)."]}